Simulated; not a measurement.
{"formula": "NiSO4·H2O", "space_group": "C2/c", "property": "relaxed structure and ground state", "method": {"name": "PBE0", "program": "dft", "in_general": "The crystal is relaxed with density functional theory in a plane-wave PAW code, using PBE0, a hybrid functional with a quarter of exact exchange, with spin. DFT starts from a learned potential's guess (PET-MAD or PET-OMat) where that lies near the starting structure, and from the starting structure too where the guess goes far. A few collinear magnetic orders are tried wherever a moment survives, and the relaxation keeps the starting symmetry unless such an order lowers it. All this is at 0 K, for perfectly ordered crystals, without zero-point energy, spin–orbit coupling, a Hubbard U or long-range dispersion forces. Here r²SCAN relaxes each crystal first and searches its magnetic orders. PBE0 then relaxes it again on a coarser k-mesh, and its energy is corrected to the usual mesh by the change that r²SCAN shows between the two. In HSE06, where we tested it, that leaves an error of about 2 meV per atom in an insulator, and up to 20 in a metal. Where both functionals give a crystal no moments and a gap of over 0.15 eV, and r²SCAN shows that the coarser mesh displaces its structure, that is corrected in the same way.", "caveats": ["Elemental Ni's magnetic order and energy are in doubt, since its d orbitals have several states. In our tests in HSE06, a ferromagnet of lower symmetry lay 0.05 eV per atom below the cubic one that was compared."]}, "notes": ["Elemental Ni's magnetic order and energy are in doubt, since its d orbitals have several states. In our tests in HSE06, a ferromagnet of lower symmetry lay 0.05 eV per atom below the cubic one that was compared."], "values": {"volume_Å3_per_atom": 9.7, "density_g_per_cm3": 3.28, "formation_energy_eV_per_atom": -1.399, "band_gap_eV": 6.41, "least_direct_gap_eV": 6.41, "magnetic_order": "antiferromagnetic", "net_spin_moment_μB_per_formula_unit": 0.0, "largest_atomic_spin_moment_μB": 1.75}, "structure": {"cell": {"a": 6.744, "b": 7.749, "c": 7.451, "beta": 116.21}, "sites": [["Ni", "4c", 0.25, 0.25, 0], ["H", "8f", 0.088, 0.0477, 0.705], ["S", "4e", 0, 0.4136, 0.25], ["O", "4e", 0, 0.8777, 0.25], ["O", "8f", 0.0201, 0.3059, 0.0979], ["O", "8f", 0.1995, 0.4754, 0.8427]], "relaxed_in": "PBE0", "starting_structure": "a measured one from the Crystallography Open Database", "before_relaxation": {"space_group": "C2/c", "cell": {"a": 6.804, "b": 7.618, "c": 7.399, "beta": 117.01}, "sites": [["Ni", "4c", 0.25, 0.25, 0], ["H", "8f", 0.065, 0.055, 0.706], ["S", "4e", 0, 0.4076, 0.25], ["O", "4e", 0, 0.8806, 0.25], ["O", "8f", 0.0178, 0.2977, 0.0953], ["O", "8f", 0.1995, 0.4789, 0.8445]]}}, "measured": ["Measured at 113 K: a = 6.804 Å, b = 7.618 Å, c = 7.399 Å and β = 117.01° (Talla et al., American Mineralogist 105, 1472, 2020; COD 9017870). The relaxed volume is 2.2% larger. In the measured cell, the relaxed fractional coordinates put every atom but H within 0.07 Å of its measured place, and every H within 0.17 Å. A measured place of H is often rough, above all where it was found with X-rays, which hardly see H and put it too near the atom that it is bonded to."], "notes_on_the_results": {"notes": ["Relaxed NiSO₄·H₂O: space group C2/c, 18 atoms in the primitive cell, 9.70 Å³ per atom, 3.28 g/cm³", "Neighbours: Ni has 6 O (2 at 2.03, 2 at 2.05 and 2 at 2.13 Å) [NiO₆ octahedron, angles 86 to 94°]. H has 1 O at 0.99 Å, and faces 1 O at 1.72 Å (O–H···O 161°). S has 4 O (2 at 1.46 and 2 at 1.49 Å). O1 has 2 H at 0.99 Å (108° apart) and 2 Ni at 2.13 Å (Ni–O–Ni 125°). O2 has 1 S at 1.46 Å and 1 Ni at 2.03 Å (S–O–Ni 138°). O3 has 1 S at 1.49 Å and 1 Ni at 2.05 Å (S–O–Ni 130°). The shortest Ni–Ni distance is 3.76 Å.", "DFT ends in this structure both from the starting structure and from a learned potential's guess. Those two relaxations were in r²SCAN, from whose result PBE0 went on.", "Formation energy: −1.399 eV per atom, from fcc Ni (space group Fm-3m, antiferromagnetic in the lowest state that our search found in PBE0, unlike the real metal), H₂ molecules, orthorhombic S₈ (space group Fddd) and O₂ molecules.", "Magnetism: antiferromagnetic, with no net moment. Spins are opposed in all of the Ni–Ni pairs at 3.76 Å and in all at 5.14 Å. The spins form alternating (100) layers, 3.0 Å apart. The moments within atomic spheres, whose radii are about 0.4 of each atom's shortest bond and so grow with it, are Ni ±1.75 μB. r²SCAN searched the magnetic orders from ten collinear starts, and its best with opposed spins was then relaxed in PBE0, as were parallel spins. In PBE0 it lies 2.6 meV per Ni below them. In r²SCAN itself, the best order with opposed spins lies 4.6 meV per Ni below parallel spins.", "r²SCAN had relaxed the crystal to 9.49 Å³ per atom.", "Band gap (PBE0): 6.41 eV, direct. That is in the zone of the magnetic cell, which is twice as large as the crystal's primitive cell and folds its bands. On this structure r²SCAN's gap is 3.15 eV, and its least direct gap is 3.16 eV."]}, "run_times": {"this_calculation": ["r²SCAN single point, 11 runs: from 5 s (18 atoms, 36 k-points, light settings) to 18 s (36 atoms, 12 k-points, spin-polarised) on 4 vCPUs, summing to 98 s.", "r²SCAN single point, 11 runs (spin-polarised): from 5 s (36 atoms, 24 k-points, light settings) to 26 s (36 atoms, 120 k-points) on 16 vCPUs, summing to 2.1 min.", "r²SCAN relaxation, 2 runs (18 atoms, spin-polarised): 10 s (63 k-points, 7 steps) and 11 s (36 k-points, 9 steps) on 16 vCPUs (AMD EPYC).", "PBE0 single point, 2 runs (spin-polarised): 49 s (18 atoms, 24 k-points) and 77 s (36 atoms, 12 k-points) on 16 vCPUs (Intel Xeon).", "PBEsol+U single point, 2 runs (spin-polarised): 7 s (18 atoms, 18 k-points) and 10 s (36 atoms, 8 k-points) on 4 vCPUs (Intel Xeon).", "PBE0 single point, 2 runs (spin-polarised): 2.1 min (18 atoms, 24 k-points) and 2.8 min (36 atoms, 12 k-points) on 16 vCPUs.", "PBE0 relaxation, 2 runs (spin-polarised, 7 steps): 88 s (18 atoms, 24 k-points) and 3.7 min (36 atoms, 12 k-points) on 16 vCPUs (Intel Xeon).", "r²SCAN single point with band energies, 2 runs (36 atoms, 120 k-points, spin-polarised): 26 s (bands at 25 k-points) and 30 s (bands at 75 k-points) on 16 vCPUs (AMD EPYC).", "PBE0 single point with band energies (36 atoms, 20 k-points, bands at 4 k-points, spin-polarised): 2.0 min on 16 vCPUs (Intel Xeon).", "Together these used 4.8 vCPU-hours."]}}